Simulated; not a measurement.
{"formula": "Al2Si2O7", "space_group": "C2/m", "property": "Seebeck coefficient against doping and temperature", "of": {"carriers": "electrons"}, "method": {"name": "Boltzmann equation at a constant relaxation time, on r²SCAN's bands with spin–orbit coupling", "program": "The DFT code and BoltzTraP2 26.3.1", "known_error": "In our only tests with gaps over 1 eV in r²SCAN, on three oxides and TiCoSb, whose gaps reach 2.2 eV, it fell short of all 14 measured coefficients, typically by a third."}, "notes": ["BoltzTraP2 interpolated the bands from 367 k-points that symmetry leaves distinct, and misses further points near the edges by about 1 meV.", "Each mass is that of one parabolic band with as many electrons and the same conductivity or Seebeck coefficient.", "The values without an axis are for grains of all orientations side by side. In so low a symmetry the axes are the conductivity's principal ones, which are found anew at each doping and temperature.", "While one sign of carrier conducts, the coefficient depends on how the relaxation time changes with energy, and not on its length. The second set of values has scattering in proportion to the density of states, which in doped crystals missed measurements by more, nearly always falling short, and sometimes had the wrong sign.", "The highest power factor is sought among the dopings of 10¹⁷ to 10²¹ per cm³ that give the coefficient the carriers' own sign, and leave the Fermi level within 0.5 eV of the gap.", "Doping only moves the Fermi level in the static crystal's bands, which is crude at 10²¹ per cm³. Phonon drag and polarons are left out, and whether the crystal can be so doped or so heated isn't calculated.", "The remaining notes are on the crystal's structure and ground state.", "The gap in r²SCAN is typically 20 to 30% too narrow, by our tests."], "caution": "Some of these results are doubtful; see the notes after them.", "structure": {"cell": {"a": 6.014, "b": 7.963, "c": 4.63, "beta": 104.07}, "sites": [["Al", "4g", 0, 0.3137, 0], ["Si", "4i", 0.233, 0, 0.4004], ["O", "2c", 0, 0, 0.5], ["O", "4i", 0.413, 0, 0.7333], ["O", "8j", 0.2307, 0.1702, 0.2038]], "relaxed_in": "r²SCAN", "starting_structure": "a calculated one from the Open Quantum Materials Database"}, "values": {"net_doping_per_cm3": [1e+18, 1e+19, 1e+20, 1e+21], "seebeck_coefficient_microvolt_per_K": {"300 K": [-384, -195, -59, null], "600 K": [-474, -279, -110, null], "900 K": [-527, -331, -150, null]}, "seebeck_coefficient_with_scattering_by_density_of_states_microvolt_per_K": {"300 K": [-335, -154, -38, null], "600 K": [-426, -233, -76, null], "900 K": [-478, -283, -110, null]}, "seebeck_coefficient_by_axis_microvolt_per_K": {"best conducting": {"300 K": [-384, -195, -59, null], "600 K": [-474, -279, -110, null], "900 K": [-528, -331, -150, null]}, "second": {"300 K": [-384, -195, -59, null], "600 K": [-474, -279, -110, null], "900 K": [-528, -331, -150, null]}, "third": {"300 K": [-384, -195, -59, null], "600 K": [-474, -279, -110, null], "900 K": [-527, -330, -150, null]}}, "conductivity_over_relaxation_time_1e18_per_ohm_m_s": {"300 K": [0.065, 0.65, 6.2, null], "600 K": [0.064, 0.63, 6.1, null], "900 K": [0.062, 0.62, 6.0, null]}, "conductivity_over_relaxation_time_by_axis_1e18_per_ohm_m_s": {"best conducting": {"300 K": [0.069, 0.69, 6.6, null], "600 K": [0.067, 0.67, 6.5, null], "900 K": [0.066, 0.66, 6.4, null]}, "second": {"300 K": [0.065, 0.64, 6.2, null], "600 K": [0.063, 0.63, 6.1, null], "900 K": [0.062, 0.62, 6.0, null]}, "third": {"300 K": [0.062, 0.61, 5.9, null], "600 K": [0.06, 0.6, 5.8, null], "900 K": [0.059, 0.59, 5.7, null]}}, "fermi_level_above_the_conduction_band_bottom_eV": {"300 K": [-0.05, 0.02, 0.18, null], "600 K": [-0.15, -0.03, 0.16, null], "900 K": [-0.28, -0.1, 0.14, null]}, "conductivity_mass_in_electron_masses": {"300 K": [0.43, 0.43, 0.45, null], "600 K": [0.44, 0.44, 0.46, null], "900 K": [0.45, 0.45, 0.47, null]}, "seebeck_mass_in_electron_masses": {"300 K": [0.43, 0.43, 0.43, null], "600 K": [0.43, 0.43, 0.44, null], "900 K": [0.43, 0.43, 0.44, null]}, "highest_power_factor_over_relaxation_time_1e10_W_per_m_K2_s": {"300 K": 2.7, "600 K": 7.6, "900 K": 14}, "doping_at_that_power_factor_per_cm3": {"300 K": 3e+19, "600 K": 7e+19, "900 K": 1e+20}, "seebeck_coefficient_at_that_power_factor_microvolt_per_K": {"300 K": -130, "600 K": -131, "900 K": -135}, "gap_of_these_bands_eV": 6.22}, "ground_state": {"method": "r²SCAN", "program": "dft", "energy_above_hull_meV_per_atom": 81, "magnetic_order": "none"}, "notes_on_the_results": {"notes": ["The bands have a gap of 6.22 eV, against a gap of 6.22 eV without spin–orbit coupling.", "Within 0.3 eV of their bottom, the conduction bands have minima at Γ (one valley).", "A null Seebeck coefficient at one doping is where the Fermi level would lie over 0.5 eV beyond the gap, which wasn't calculated.", "The remaining notes are on the crystal's structure and ground state.", "Another structure of this formula, one from the Materials Project in space group C2/c, lies 73 meV per atom below the crystal."]}, "run_times": {"this_property": ["r²SCAN+SOC single point with band energies, 3 runs (11 atoms, 80 k-points): from 8 s (bands at 40 k-points) to 17 s (bands at 247 k-points) on 16 vCPUs (AMD EPYC), summing to 37 s.", "BoltzTraP2, band interpolation and Boltzmann transport (11 atoms, 7 bands, 367 irreducible k-points): 9 s on 4 vCPUs (Intel Xeon).", "BoltzTraP2, band interpolation and search for valleys (11 atoms, 7 bands, 367 irreducible k-points): 5 s on 4 vCPUs (Intel Xeon).", "Together these used 11 vCPU-minutes."]}}